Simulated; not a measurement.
{"formula": "Na3TmBr6", "space_group": "C2", "property": "band gap", "method": {"name": "HSE06, without phonons or spin–orbit coupling", "program": "our DFT code"}, "notes": ["Real 4f levels can lie within the gap, and absorb light below it.", "Coordinates of k are in the reciprocal axes of the conventional cell.", "The remaining notes are on the crystal's structure and ground state.", "Tm is calculated as trivalent, with its 4f electrons held in the core, so their moment and levels are left out. Its PAW file is pslibrary's, regenerated with an added f projector that was set by agreement with VASP.", "Tm's empty 4f level may really lie below the conduction band, and narrow the gap."], "structure": {"cell": {"a": 7.202, "b": 12.339, "c": 7.102, "beta": 110.35}, "sites": [["Na", "2a", 0, 0, 0], ["Na", "2a", 0, 0.3316, 0], ["Na", "2b", 0, 0.4925, 0.5], ["Tm", "2a", 0, 0.6681, 0], ["Br", "4c", 0.2364, 0.5095, 0.241], ["Br", "4c", 0.232, 0.6649, 0.7627], ["Br", "4c", 0.2411, 0.8255, 0.2391]], "relaxed_in": "r²SCAN+rVV10", "starting_structure": "a guess, made by putting other elements into another crystal's structure, and relaxing or resizing it with learned potentials"}, "values": {"band_gap_eV": 5.82, "gap_type": "indirect", "valence_top_at": "Γ", "conduction_bottom_at": "zone-boundary point k = (0, 1, 0)", "least_direct_gap_eV": 5.86, "least_direct_gap_at": "zone-boundary point k = (0, 1, 0)"}, "ground_state": {"method": "r²SCAN+rVV10", "program": "our DFT code", "energy_above_hull_meV_per_atom": 4, "band_gap_eV": 5.08, "magnetic_order_without_4f_moments": "none"}, "notes_on_the_results": {"notes": ["The remaining notes are on the crystal's structure and ground state.", "Only estimates put some other structures of this formula higher, so one may still be lower. They rest partly on a stored DFT result in VASP's r²SCAN+rVV10, shifted by a fit to the scale of our DFT code's r²SCAN+rVV10, and partly on structures that a learned potential relaxed, and DFT didn't."], "on_the_method": {"known_error": "In our tests on ten ionic halides to which it gave 4 to 6 eV, HSE06 was 1.1 to 2.6 eV narrower than the measured band gap."}}, "run_times": {"this_property": ["Our DFT code, HSE06 single point with band energies (10 atoms, 3×3×3 k-mesh, bands at 7 k-points): 1.7 min on 16 vCPUs (Intel Xeon)."]}}